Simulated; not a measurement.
{"formula": "NaAsF6", "space_group": "Fm-3m", "property": "lattice thermal conductivity", "of": {"temperature_K": 300}, "method": {"name": "harmonic phonons by finite displacements in r²SCAN", "program": "Our DFT code for the forces and phonopy 4.13 for the interpolation, with our own scripts for the force constants and sums", "known_error": "In our tests of r²SCAN, 11 of 136 crystals with a measured structure had an imaginary mode, and in 7 crystals whose lowest mode was at 20i to 73i cm⁻¹, VASP's lay within 9 cm⁻¹ of it."}, "notes": ["The remaining notes are on the crystal's structure and ground state.", "A real form can lie above another if it is made at high pressure or temperature. DFT can also misrank two forms, as r²SCAN puts rutile above anatase, and hcp Co above bcc.", "The gap of a halide in r²SCAN is typically 25 to 35% too narrow, by our tests."], "caution": "Some of these results are doubtful; see the notes after them.", "values": {"conductivity_W_per_m_K": null}, "structure": {"cell": {"a": 8.009}, "sites": [["Na", "4a", 0, 0, 0], ["As", "4b", 0.5, 0.5, 0.5], ["F", "24e", 0.2833, 0, 0]], "relaxed_in": "r²SCAN", "starting_structure": "a calculated one from the Materials Project"}, "ground_state": {"method": "r²SCAN", "program": "our DFT code", "energy_above_hull_meV_per_atom": 10, "magnetic_order": "none"}, "notes_on_the_results": {"notes": ["No conductivity was calculated, since the Boltzmann equation needs every phonon to be real.", "There are imaginary modes at 7 of the 8 wavevectors that were calculated. The lowest calculated mode is 39i cm⁻¹ at Γ. It has 100% of its kinetic energy on F. F moves furthest. So the crystal would distort at 0 K, unless zero-point motion prevents it. Heat can make such a structure stable, which harmonic phonons can't show.", "The remaining notes are on the crystal's structure and ground state.", "The crystal lies 10 meV per atom above another structure of this formula, one from the Materials Project in space group R-3."]}, "run_times": {"this_property": ["Our DFT code, r²SCAN single point, 32 runs: from 5 s (8 atoms, 4×4×4 k-mesh) to 31 s (32 atoms, 16 k-points) on 4 vCPUs (AMD EPYC), summing to 11 min.", "Our DFT code, r²SCAN DFPT permittivity and Born charges with their ground state (8 atoms, 4×4×4 k-mesh, further k-points of its own for the field's response): 10 s on 4 vCPUs (AMD EPYC).", "phonopy, phonon spectrum and thermal properties from given force constants (8 atoms): 3 s on 4 vCPUs (AMD EPYC).", "phonopy, phonon density of states from given force constants (8 atoms): 4 s on 4 vCPUs (AMD EPYC).", "Together these used 46 vCPU-minutes."]}}